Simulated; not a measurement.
{"formula": "BaSrZnAs2", "space_group": "Cmc2_1", "property": "second-order optical susceptibility", "method": {"name": "r²SCAN perturbation theory to third order, for the electrons at low frequency with the ions held, on the structure from r²SCAN+rVV10", "program": "The DFT code, with our own scripts for the figures over directions", "known_error": "In our tests on CdTe, ZnGeP₂, GaAs and ZnO, whose gaps in r²SCAN are under 1.5 eV, the largest entries were 1.2, 1.2, 1.35 and 3.2 times those measured with infrared light (ZnO's by Zu et al., arXiv:2304.14532), and a smaller entry was far rougher."}, "notes": ["The response has local fields but no excitons, and keeps r²SCAN's own gap, which is about 0.9 eV on its k-mesh, though a mesh can miss the band edges.", "d is half of χ⁽²⁾, in Voigt's notation with x, y and z along a, b and c. Symmetry, and Kleinman's at low frequency, gives the entries that aren't listed, and all change sign in the inverted crystal.", "A powder's d is Kurtz and Perry's root mean square over orientations, which ignores phase matching. The largest d is a size, without its sign."], "caution": "The crystal's structure or ground state is in some doubt; see the notes after the results.", "structure": {"cell": {"a": 4.407, "b": 17.105, "c": 7.53}, "sites": [["Ba", "4a", 0, 0.2059, 0], ["Sr", "4a", 0, 0.0292, 0.3151], ["Zn", "4a", 0, 0.4111, 0.1651], ["As", "4a", 0, 0.1594, 0.5867], ["As", "4a", 0, 0.4416, 0.5227]], "relaxed_in": "r²SCAN+rVV10", "starting_structure": "a guess, made by putting other elements into another crystal's structure, and relaxing or resizing it with learned potentials"}, "values": {"powder_d_pm_per_V": 12.2, "largest_d_with_pump_and_harmonic_polarised_alike_pm_per_V": 21.4, "light_polarised_for_that_d": "along c", "d_pm_per_V": {"d33": 21.4, "d32": -13.2, "d31": 7.06}, "refractive_indices_for_light_polarised": {"along a": 3.093, "along b": 3.057, "along c": 3.085}, "miller_ratio_pm_per_V": 0.02}, "ground_state": {"method": "r²SCAN+rVV10", "program": "dft", "energy_above_hull_meV_per_atom": 0, "magnetic_order": "none"}, "notes_on_the_results": {"notes": ["Miller's ratio is the powder's d over the cube of the mean linear susceptibility. The run bounds its own numerical error at 0.14 pm/V in an entry of d.", "The remaining notes are on the crystal's structure and ground state.", "At its size, the gap in r²SCAN+rVV10 is typically 20 to 40% too narrow, by our tests, and can be under half the real one."]}, "run_times": {"this_property": ["r²SCAN DFPT Raman tensors and χ⁽²⁾ with their ground state (10 atoms, 75 k-points, 1,568-point k-mesh for the density and further k-points of its own for the field's response): 14 min on 16 vCPUs (AMD EPYC)."]}}